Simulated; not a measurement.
{"formula": "Np2BrCl5", "space_group": "Pm", "property": "electric field gradients and quadrupole couplings", "method": {"name": "r²SCAN+U (U = 1 eV on Np)", "program": "dft", "known_error": "In our tests on 74 crystals, none a known magnet or with a U, 83 quadrupole couplings lay typically 10% from the measured ones, but small ones can be far off, and in four salts with nearly degenerate d orbitals Fe's Mössbauer splittings were mostly 1.6 to 3 times too large."}, "notes": ["The gradients are for atoms at rest. Vzz is the tensor's principal value of largest size. A coupling is the size of eQVzz/h, for the isotope's tabulated quadrupole moment Q (Stone, IAEA, INDC(NDS)-0833, 2021). A site's number counts its element's sites in the structure's order.", "Spin–orbit coupling is left out, which can move the gradients at and beside Np. In our tests it moved some heavy elements' by next to nothing, and Bi's in Bi₂Se₃ by over half.", "The gradients are those of the magnetic state, whose order, uneven filling of the orbitals or slight distortion can give a site a gradient or an asymmetry that the structure's symmetry forbids. Where it makes a site's atoms differ, the largest is given. An NQR line leaves out the hyperfine field of that order, which would split it.", "The remaining notes are on the crystal's structure and ground state.", "The ground state's moments on neptunium are the spins alone, without the orbital moments that spin–orbit coupling brings. The real moments on neptunium, and their order, may be quite different, or they may vanish.", "With spin–orbit coupling a gap in r²SCAN+U is usually too narrow, so it needn't be nearer the real one than the gap without.", "r²SCAN+U can choose the wrong magnetic order, or give one to a crystal that really has none."], "caution": "Some of these results are doubtful; see the notes after them.", "structure": {"cell": {"a": 7.449, "b": 4.32, "c": 7.586, "beta": 118.64}, "sites": [["Np", "1a", 0, 0, 0], ["Np", "1b", 0.3364, 0.5, 0.6686], ["Br", "1a", 0.389, 0, 0.4125], ["Cl", "1a", 0.0613, 0, 0.6372], ["Cl", "1a", 0.5804, 0, 0.9404], ["Cl", "1b", 0.2729, 0.5, 0.0176], ["Cl", "1b", 0.7627, 0.5, 0.7358], ["Cl", "1b", 0.977, 0.5, 0.2502]], "relaxed_in": "r²SCAN+U (U = 1 eV on Np)", "starting_structure": "a calculated one from the Open Quantum Materials Database"}, "values": {"sites": {"Np1": {"Vzz_1e21_V_per_m2": null}, "Np2": {"Vzz_1e21_V_per_m2": null}, "Br": {"Vzz_1e21_V_per_m2": -7.72, "asymmetry": 0.78, "isotope": "79Br", "quadrupole_coupling_size_MHz": 57.6, "highest_NQR_line_MHz": 31.6}, "Cl1": {"Vzz_1e21_V_per_m2": -4.76, "asymmetry": 0.52, "Vzz_axis": "at 71° to its shortest bond (to Np)", "isotope": "35Cl", "quadrupole_coupling_size_MHz": 9.41, "highest_NQR_line_MHz": 4.91}, "Cl2": {"Vzz_1e21_V_per_m2": -4.88, "asymmetry": 0.59, "Vzz_axis": "at 72° to its shortest bond (to Np)", "isotope": "35Cl", "quadrupole_coupling_size_MHz": 9.64, "highest_NQR_line_MHz": 5.09}, "Cl3": {"Vzz_1e21_V_per_m2": -5.18, "asymmetry": 0.47, "Vzz_axis": "at 63° to its shortest bond (to Np)", "isotope": "35Cl", "quadrupole_coupling_size_MHz": 10.2, "highest_NQR_line_MHz": 5.3}, "Cl4": {"Vzz_1e21_V_per_m2": -4.95, "asymmetry": 0.43, "Vzz_axis": "at 71° to its shortest bond (to Np)", "isotope": "35Cl", "quadrupole_coupling_size_MHz": 9.78, "highest_NQR_line_MHz": 5.04}, "Cl5": {"Vzz_1e21_V_per_m2": -5.22, "asymmetry": 0.42, "Vzz_axis": "at 72° to its shortest bond (to Np)", "isotope": "35Cl", "quadrupole_coupling_size_MHz": 10.3, "highest_NQR_line_MHz": 5.3}}}, "ground_state": {"method": "r²SCAN+U", "program": "dft", "energy_above_hull_meV_per_atom": 3, "magnetic_order": "ferromagnetic"}, "notes_on_the_results": {"notes": ["In 10²¹ V/m², Vzz comes out as −11.2 (asymmetry 0.54) at Np1 and +7.63 (asymmetry 0.83) at Np2. That isn't given as a value, since the f shell may be partly filled, and this calculation can't be relied on for which of its orbitals are filled.", "By Löwdin's projections, Cl3's p orbital along the axis of Vzz holds 1.86 electrons, and the two across it 1.77 each on average; Cl4's p orbital along the axis of Vzz holds 1.86 electrons, and the two across it 1.77 each on average; Cl5's p orbital along the axis of Vzz holds 1.87 electrons, and the two across it 1.77 each on average. These counts move charge from anions to cations, so they compare only between sites with like neighbours, and to about 0.03 electron. In our tests an imbalance of under 0.2 electron followed the gradient poorly.", "Where the asymmetry is near 1, Vzz's sign and axis say little.", "The remaining notes are on the crystal's structure and ground state.", "An order of the f orbitals shifts atoms by up to 0.02 Å, which is averaged out in the structure that is given.", "The electrons with a U may settle in several states, and this is the lowest that a search found in this cell."]}, "run_times": {"this_property": ["r²SCAN+U single point with electric field gradients (8 atoms, 200 k-points, spin-polarised): 72 s on 16 vCPUs (Intel Xeon).", "r²SCAN+U single point (8 atoms, 200 k-points, spin-polarised): 1.8 min on 16 vCPUs (Intel Xeon).", "Together these used 48 vCPU-minutes."]}}